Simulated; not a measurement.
{"property": "core-level binding energies and their shifts (XPS)", "surface": "α-cristobalite SiO₂(101) with 4.9 single silanols per nm²", "species": "What this step leaves on the surface.", "step": "Ligand's removal by a hydrogen atom, on α-cristobalite SiO₂(101) with 4.9 single silanols per nm²: first Si(nPr)Cl₃ binds at O–H and loses Cl as HCl; and in this step an H atom takes the grafted group's nPr, as C₃H₈", "equation": "O–Si(nPr)Cl₂* + H → O–SiCl₂* + C₃H₈", "notation": "A star marks what is bound to the surface. The atoms before a grafted atom count the surface's hydrogens that its ligands have taken, and it may be bonded to more. nPr is propyl.", "molecules": ["Si(nPr)Cl₃, trichloro(propyl)silane", "H, hydrogen atom", "C₃H₈, propane"], "structure_from": "r²SCAN+rVV10 in our DFT code relaxed it, after a search with a learned potential. In that functional the step's energy is -0.45 eV, where a negative one is downhill. That doesn't show that the step occurs, and the product may have lower forms.", "series": ["Core levels after a step on α-cristobalite SiO₂(101) with 4.9 single silanols per nm²: first SiCl₃L binds at O–H and loses Cl as HCl; and in this step an H atom takes the grafted group's L, as HL, changing the ligand L", "Core levels after a step on α-cristobalite SiO₂(101) with 4.9 single silanols per nm²: first Si(nPr)Cl₃ binds at O–H and loses Cl as HCl; and in this step an H atom takes the grafted group's L, as HL, changing which ligand L reacts"], "slab": "The slab was cut from the bulk crystal, with two sheets of tetrahedra. Its lowest layers are held at the bulk's places, and their cut bonds are capped with H. Its top was annealed with the learned potential PET-MAD-S 1.6, and r²SCAN+rVV10 then chose among several forms. Here its cell has 64 O, 33 Si, 15 H and 2 Cl in all, on 1.63 nm², which makes 0.61 of the added species per nm².", "definition": "A binding energy is the energy that takes one electron out of that atom's core shell, with the other electrons relaxed and the nuclei held, as in the main line of an X-ray photoelectron spectrum (XPS). It counts from the clean face's vacuum level, with the substrate's own lines held where they are on the clean face, as spectra are aligned in practice. A measured spectrum counts from the sample's Fermi level, and so lies several eV lower, so it's the distances between the lines here, the substrate's included, that compare with one. A shift is this line less the other, so that a positive one is a higher binding energy. Its initial-state part is the change in the depth of the shell's Kohn–Sham level without a hole, and its final-state part is the rest, which is negative where the hole is better screened. Satellites, multiplets and vibrations are left out.", "method": "Plane-wave PAW DFT in VASP 6.6.1, in r²SCAN, HSE06 and PBEsol, all on that one structure, with a cutoff of 450 eV, real-space projectors, Gaussian smearing of 0.05 eV, the Γ point, and the Coulomb kernel cut off across the vacuum. The PAW files are O, Si_GW, H and Cl_GW. Each energy is the difference of two self-consistent total energies, with and without the hole (ΔSCF). The hole is spherical and has no spin, and the rest of the core is frozen. The runs are spin-polarised, with the total moment held at 1 μB. The electron leaves the slab. Our own classical correction turns the thin slab, with a hole in every cell, into a thick solid with one hole. It treats the hole as a charge in a layered dielectric (after Komsa and Pasquarello, Phys. Rev. Lett. 110, 095505, 2013), whose permittivity is the slab's own answer to a field in r²SCAN. With a hole the bands' fillings are held, with few or no empty bands, so VASP's warnings of too few bands and of their order are expected. The energy is minimised until a step gains under 3 meV, or for at most 21 steps (twice, if those still gain over 30), in PBEsol from the ground state's orbitals, and then in each other functional from the last one's. That aims at the state which grows out of the ground state, though where the hole pulls an empty level down, electrons can drift into it. Charges are Bader's, from critic2, and count the hole's own. They're only a rough guide to a shift, since a hole makes its atom's basin swell, and the border between two atoms of one element moves easily. So a species' gain of Bader electrons overstates what the hole draws from the slab, most of all where its atom is bonded to the surface. A bond here is a distance within about 0.4 Å of the sum of two covalent radii. For H that is 0.3 Å, so a line's fragment may be named without an H that bridges to the surface.", "scale": "The calculation gives only differences, so each functional is made to match one measured line of each element, which no shift depends on: Si 2p3/2 at 107.1 eV in SiH4 gas (our estimate from the 107.3 eV that Ozaki et al., 2016 give for Si 2p, which we take for the doublet's centre); Cl 2p3/2 at 207.39 eV in HCl gas (as given by Beach, 1985); O 1s at 539.9 eV in H2O gas (as given by Ozaki et al., 2016).", "known_errors": "Our lab check was on OH, water and small molecules on oxides, half of them on TiO₂. r²SCAN missed 14 measured shifts between two lines of one element in one sample by 0.30 eV on average, or 11% of their mean size (HSE06 by 0.31 eV and PBEsol by 0.29 eV), and by 1.1 at most, and had the right sign in 14 of the 14 of 0.2 eV or more. It missed 4 distances between lines of unlike elements by 0.34 eV on average, or 0.16% (HSE06 by 0.26 eV and PBEsol by 0.53 eV), and by 0.5 at most. That met our own marks. It had no case like this one, with such a species on this sort of substrate, so these values' errors may be larger. On the molecules by which we chose the PAW files, r²SCAN's shifts differed on average from those of all-electron PySCF, whose whole core relaxes, by 0.18 eV for Si (7%; 6 molecules; 0.11 eV in the final-state part alone), 0.09 eV for Cl (3%; 7 molecules; 0.03 eV in the final-state part alone) and 0.03 eV for O (2%; 8 molecules; 0.05 eV in the final-state part alone). In tests on a few insulators and semiconductors, a line moved by 0.03 eV on average and 0.16 at most with the holes twice as far apart, at the same coverage (21 holes, in PBEsol); by 0.03 eV on average and 0.10 at most with a thicker slab (9 holes, in PBEsol); by 0.01 eV on average and 0.08 at most with a finer k-mesh (15 holes, in PBEsol); by 0.03 eV on average and 0.13 at most with a cutoff of 600 eV and exact projectors (9 holes, in r²SCAN). Between our thin slabs of one compound, the distance of the substrate's own lines from each other varies by up to about 0.4 eV (0.7 in SrTiO₃). No shift of a surface species from a free molecule was checked against measurements, and such a one also has the error of the face's vacuum level. The lines are for this coverage, and include the field of the species in the other cells. In three PBEsol tests outside metals, a quarter of the coverage moved a line by 0.14 to 0.37 eV, or 14 to 27% of the species' change to the vacuum level. A line also depends on its structure: bonds 0.02 Å shorter moved one molecule's Hf 4f by 0.22 eV.", "substrate": {"about": "Its own lines are of a hole on one atom near the clean slab's middle, which is only 4 Å under its outermost atoms, moved by their initial-state shifts to the mean of that element's atoms there.", "binding_energy_eV": {"Si 2p3/2": {"r²SCAN": 108.64, "HSE06": 108.69, "PBEsol": 108.4}, "O 1s": {"r²SCAN": 537.97, "HSE06": 537.95, "PBEsol": 537.94}}, "electronic_permittivity_in_the_slab's_middle_in_r²SCAN": 2.2, "change_of_the_vacuum_level_from_the_clean_face's_in_r²SCAN_eV": 0.01}, "lines": [{"line": "Si 2p3/2", "atom": "Si1", "which_is": "Si in Cl2Si, bonded to 2 Cl, and to O of the surface", "atoms_like_it_with_itself": 1, "bond_lengths_ang": {"Cl": [2.05, 2.06], "surface O": [1.62]}, "height_over_the_clean_face's_outermost_heavy_atom_ang": 1.3, "binding_energy_eV": {"r²SCAN": 108.88, "HSE06": 108.99, "PBEsol": 108.66}, "shifts": [{"from": "the substrate's own line", "eV": {"r²SCAN": 0.24, "HSE06": 0.3, "PBEsol": 0.26}, "initial-state_part_in_r²SCAN_eV": 0.59, "final-state_part_in_r²SCAN_eV": -0.35}, {"from": "free Si(nPr)Cl3's Si bonded to C and 3 Cl", "eV": {"r²SCAN": -0.02, "HSE06": 0.02, "PBEsol": -0.1}, "initial-state_part_in_r²SCAN_eV": 0.37, "final-state_part_in_r²SCAN_eV": -0.39}], "in_r²SCAN": {"bader_charge_without_and_with_the_hole_e": [2.27, 2.12], "species'_gain_of_bader_electrons_with_the_hole": 0.31, "moment_without_and_with_the_hole_muB": [0.3, 0.29], "correction_for_the_hole's_images_already_included_eV": 2.18}}, {"line": "Cl 2p3/2", "atom": "Cl2", "which_is": "Cl in Cl2Si, bonded to Si", "atoms_like_it_with_itself": 2, "bond_lengths_ang": {"Si": [2.05]}, "height_over_the_clean_face's_outermost_heavy_atom_ang": 1.6, "binding_energy_eV": {"r²SCAN": 205.78, "HSE06": 205.78, "PBEsol": 205.75}, "shifts": [{"from": "free Si(nPr)Cl3's Cl bonded to Si", "eV": {"r²SCAN": -0.37, "HSE06": -0.36, "PBEsol": -0.38}, "initial-state_part_in_r²SCAN_eV": 0.35, "final-state_part_in_r²SCAN_eV": -0.72}], "in_r²SCAN": {"bader_charge_without_and_with_the_hole_e": [-0.72, 0.02], "species'_gain_of_bader_electrons_with_the_hole": 0.12, "range_of_the_like_atoms'_initial-state_shifts_from_this_one_eV": [0.0, 0.14], "correction_for_the_hole's_images_already_included_eV": 2.22}}, {"line": "O 1s", "atom": "O3", "which_is": "surface O bonded to Si, and to Si of the species", "atoms_like_it_with_itself": 1, "bond_lengths_ang": {"Si": [1.63], "species Si": [1.62]}, "height_over_the_clean_face's_outermost_heavy_atom_ang": -0.3, "binding_energy_eV": {"r²SCAN": 538.27, "HSE06": 538.23, "PBEsol": 538.25}, "shifts": [{"from": "the substrate's own line", "eV": {"r²SCAN": 0.3, "HSE06": 0.28, "PBEsol": 0.31}, "initial-state_part_in_r²SCAN_eV": 0.53, "final-state_part_in_r²SCAN_eV": -0.23}], "in_r²SCAN": {"bader_charge_without_and_with_the_hole_e": [-1.62, -0.93], "correction_for_the_hole's_images_already_included_eV": 2.09}}], "agreement_of_the_functionals": {"shifts_whose_sign_they_agree_on": 3, "shifts_whose_sign_they_disagree_on": 0, "other_shifts_within_0.1_eV_of_zero_in_one_or_more": 1, "their_mean_span": "0.06 eV, or 24% of the shifts' mean size"}, "clean_face's_top_atoms'_binding_energies_in_r²SCAN_eV": ["O bonded to H and Si, 0.3 Å deep: 538.52", "Si bonded to 4 O, 1.4 Å deep: 108.74", "O bonded to 2 Si, 1.3 Å deep: 538.13", "Si bonded to 4 O, 1.8 Å deep: 108.64", "O bonded to 2 Si, 1.9 Å deep: 538.04", "Si bonded to 4 O, 2.3 Å deep: 108.73", "O bonded to 2 Si, 2.9 Å deep: 537.98", "Si bonded to 4 O, 2.9 Å deep: 108.63"], "structure": {"about": "In Å, with z along the outward normal. The atoms with lines are numbered, and the rest of the species and the slab's nearest atoms follow.", "cell_ang": [[12.857, 0.0, 0.0], [-2.052, 12.692, 0.0], [0.0, 0.0, 21.0]], "atoms": ["Si1 0.00 0.00 0.00", "Cl2 1.20 -1.62 0.34", "O3 -0.14 0.28 -1.59", "Cl 0.85 1.68 0.85", "Si -0.26 -0.36 -3.08", "H 0.11 3.31 -0.73", "O 0.30 0.74 -4.11", "O 0.61 -1.71 -3.15", "O -1.78 -0.78 -3.41", "H 3.44 -0.39 -1.17", "O -0.50 3.88 -1.21", "O 2.30 2.13 -3.00", "Si 1.13 2.14 -4.11", "O 3.75 -2.79 -1.60", "O 3.47 0.57 -1.21", "O -3.09 1.43 -3.16"]}, "run_times": ["the ground state of a slab in VASP, in PBEsol and then r²SCAN and then HSE06, with its answer to a field (114 atoms): 2,494 s on 16 vCPUs (Intel Xeon).", "a core hole of a slab in VASP, in PBEsol and then r²SCAN and then HSE06, 3 runs (114 atoms): 1,186 to 1,474 s each on 16 vCPUs (AMD EPYC, Intel Xeon)."]}